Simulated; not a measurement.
{"formula": "NaCrSi2O6", "space_group": "C2/c", "property": "the elastic constants, and the bulk, shear and Young's moduli", "method": {"name": "small strains, starting from the crystal as relaxed in r²SCAN+D4", "program": "our DFT code", "run_in": "r²SCAN+D4", "as_run": ["Our DFT code strained the relaxed crystal, in r²SCAN+D4."], "in_general": "The cell is strained slightly along each independent direction, its atoms are relaxed, and the elastic constants are read from the stresses, in the ground state's own method and magnetic order. The moduli are Hill's means for a dense polycrystal at 0 K. They say how a perfect crystal gives at first, and nothing of when it yields or breaks. Our DFT code, VASP or ABINIT gives the forces and stresses, and our own scripts fit the constants to them. Outside our DFT code they also relax the atoms, and they correct VASP's stress for its cutoff."}, "notes": ["Our DFT code strained the relaxed crystal, in r²SCAN+D4."], "structure": {"cell": {"a": 9.558, "b": 8.682, "c": 5.263, "beta": 107.61}, "sites": [["Na", "4e", 0, 0.2002, 0.25], ["Cr", "4e", 0, 0.592, 0.25], ["Si", "8f", 0.207, 0.0918, 0.7649], ["O", "8f", 0.1138, 0.4197, 0.1375], ["O", "8f", 0.1394, 0.2598, 0.6935], ["O", "8f", 0.146, 0.0104, 0.9904]], "relaxed_in": "r²SCAN+D4", "starting_structure": "a measured one from the Crystallography Open Database"}, "values": {"bulk_modulus_in_GPa": 135, "shear_modulus_in_GPa": 81, "Young's_modulus_in_GPa": 203}, "notes_on_the_results": {"notes": ["Elastic constants in GPa (atoms relaxed under strains of about 1%, x along a and y in the plane of a and b): C₁₁ = 238, C₁₂ = 94.9, C₁₃ = 61.6, C₂₂ = 227, C₂₃ = 72.8, C₃₃ = 308, C₄₄ = 75.9, C₅₅ = 58.2, C₆₆ = 105, C₁₅ = 15.7, C₂₅ = 9.6, C₃₅ = 13.0, C₄₆ = −0.3.", "A polycrystal, by Hill's mean: bulk modulus 135 GPa, shear modulus 81.1 GPa, Young's modulus 203 GPa, Poisson's ratio 0.25.", "A scan of these strained cells with the program dftd4 found no sharp step in D4."]}, "run_times": {"this_calculation": ["Our DFT code, r²SCAN+D4 relaxation in a fixed cell for the elastic constants, 9 runs (20 atoms, 90 k-points, spin-polarised): from 19 s to 42 s (both of those: 5 steps) on 16 vCPUs, summing to 3.9 min.", "dftd4, D4 dispersion coefficients under strain (20 atoms): 2 s on 4 vCPUs (AMD EPYC).", "Together these used 63 vCPU-minutes."]}}